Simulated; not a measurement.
{"formula": "Y6GeSe5", "space_group": "C2/m", "property": "band gap", "method": {"name": "HSE06, without phonons or spin–orbit coupling", "program": "dft", "known_error": "In our tests HSE06 closed several narrow gaps, of up to 0.3 eV, and an optical one of 0.75 eV. A zero can also be false where the real crystal has a lower symmetry."}, "notes": ["The calculation keeps the crystal's symmetry, so it could miss a gap that needs orbitals or charges to order, or atoms to pair."], "structure": {"cell": {"a": 7.102, "b": 12.283, "c": 7.085, "beta": 109.45}, "sites": [["Y", "4i", 0.2406, 0, 0.7561], ["Y", "8j", 0.2417, 0.1617, 0.2428], ["Ge", "2a", 0, 0, 0], ["Se", "2d", 0, 0.5, 0.5], ["Se", "4g", 0, 0.3338, 0], ["Se", "4h", 0, 0.1701, 0.5]], "relaxed_in": "r²SCAN", "starting_structure": "a calculated one from the Alexandria database"}, "values": {"band_gap_eV": 0.0}, "ground_state": {"method": "r²SCAN", "program": "dft", "energy_above_hull_meV_per_atom": 0, "band_gap_eV": 0.0, "magnetic_order": "none"}, "run_times": {"this_property": ["HSE06 single point with band energies (12 atoms, 4×4×4 k-mesh, bands at 8 k-points): 40 s on 16 vCPUs (AMD EPYC)."]}}